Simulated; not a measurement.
{"formula": "Cu2MgSiSeS3", "space_group": "Cm", "property": "point defect", "of": {"defect": "P on Si's site"}, "method": {"name": "r²SCAN supercell at one k-point, searched from several starting structures in PBEsol, corrected for its size, and set against HSE06's band edges", "program": "VASP 6.6.1, with our DFT code for the band edges and the permittivity, and pydefect 0.10.1 for the correction"}, "notes": ["Charges from +1 to −3 were calculated, in a supercell of 48 atoms whose images lie 10.1 Å apart. There, at one mean-value k-point, away from Γ, VASP relaxed 21 defect structures with PBEsol, and then, with r²SCAN, the best at each charge that the defect held. A relaxation stops, often at its first step in the second functional, once it is predicted to gain under 4 meV more in the first or 8 meV in the second, and that gain is counted. One that runs out of steps may have up to 50 meV left. The size correction (after Kumagai and Oba) uses a static permittivity of 8.4 to 8.6 by axis.", "The remaining notes are on the crystal's structure and ground state.", "r²SCAN puts Cu's and Ag's filled d levels too high, so such a compound's gap is typically 0.6 to 1.1 eV too narrow, and can close."], "caution": "Some of these results are doubtful; see the notes after them.", "values": {"host_band_gap_eV": 2.69, "stable_charges": [1, 0, -1, -2, -3], "transition_levels": [{"charges": "+1/0", "above_valence_band_eV": 1.56, "below_conduction_band_eV": 1.12}, {"charges": "0/-1", "above_valence_band_eV": 1.69, "below_conduction_band_eV": 1.0}, {"charges": "-1/-2", "above_valence_band_eV": 2.42, "below_conduction_band_eV": 0.26}, {"charges": "-2/-3", "above_valence_band_eV": 2.65, "below_conduction_band_eV": 0.04}], "formation_energy_with_fermi_level_at_valence_band_top_eV": {"+1": 0.62, "0": 2.19, "-1": 3.88, "-2": 6.3, "-3": 8.95}, "formation_energy_with_fermi_level_in_mid_gap_eV": 1.97, "growth_for_these_energies": {"favours_the_defect": "most", "chemical_potentials_from_elements_at_0_K_eV": {"P": -0.37, "Si": -0.88}, "in_equilibrium_with": ["the phases into which the crystal would decompose, in its place", "elemental Cu", "solid Cu₃SiS₄ from Alexandria", "solid Mg₂SiS₄ from the Materials Project", "solid Cu₂P from Alexandria", "solid MgS from the Materials Project"]}, "unpaired_electrons": {"+1": 0, "0": 1, "-1": 0, "-2": 1, "-3": 0}, "capture_of_a_carrier": {"charge_before": 0, "captures": "hole", "zero_phonon_line_eV": 1.56, "relaxation_energy_eV": 0.39, "mean_phonon_energy_meV": 31, "huang_rhys_factor": 12.4, "classical_barrier_to_nonradiative_capture_eV": 0.9, "emission_peak_if_radiative_eV": 1.18, "emission_width_at_300_K_eV": 0.35}}, "structure": {"cell": {"a": 7.73, "b": 7.718, "c": 6.441, "beta": 126.28}, "sites": [["Cu", "4b", 0, 0.236, 0], ["Mg", "2a", 0.4921, 0, 0.4727], ["Si", "2a", 0.9837, 0, 0.4826], ["Se", "2a", 0.3494, 0, 0.746], ["S", "2a", 0.8867, 0, 0.7336], ["S", "4b", 0.3639, 0.2769, 0.234]], "relaxed_in": "r²SCAN", "starting_structure": "a calculated one from the Open Quantum Materials Database"}, "ground_state": {"method": "r²SCAN", "program": "our DFT code", "energy_above_hull_meV_per_atom": 15, "magnetic_order": "none"}, "notes_on_the_results": {"notes": ["Aligned by the mean electrostatic potential, HSE06's valence-band top lies 0.72 eV below r²SCAN's, and its conduction-band bottom 0.07 eV above r²SCAN's, whose gap is 1.89 eV with the supercell's settings. Unless it is said below, a deep level stays put while those edges move, so its depth changes by that edge's shift.", "At a charge of +1, it has 3 S at 2.12 Å and 1 Se at 2.25 Å, where Si had 3 S at 2.15 Å and 1 Se at 2.28 Å. At a charge of 0, with one unpaired electron and 74% of the atoms' spin on one P, three S and one Se, it has 3 S at 2.21 to 2.26 Å and 1 Se at 2.37 Å, where Si had 3 S at 2.15 Å and 1 Se at 2.28 Å. At a charge of −1, it has 2 S at 2.15 to 2.28 Å and 1 Se at 2.27 Å, where Si had 3 S at 2.15 Å and 1 Se at 2.28 Å (of which 1 S is now 3.75 Å away), and lies 1.5 Å off the site, and one Mg atom has moved 1.9 Å towards the defect's site. At a charge of −2, with one unpaired electron and 39% of the atoms' spin on one P, it has 1 S at 2.13 Å, 1 Se at 2.24 Å and 1 Cu at 2.36 Å, where Si had 3 S at 2.15 Å and 1 Se at 2.28 Å (of which 2 S are now 3.04 to 3.97 Å away), and lies 1.8 Å off the site, and one Mg atom has moved 2.2 Å towards the defect's site. At a charge of −3, it has 1 S at 2.18 Å, 1 Se at 2.42 Å and 2 Mg at 2.49 to 2.62 Å, where Si had 3 S at 2.15 Å and 1 Se at 2.28 Å (of which 2 S are now 2.79 to 3.48 Å away), and lies 1.3 Å off the site, and one Mg atom has moved 2.0 Å towards the defect's site.", "These energies put the crystal 15 meV per atom above its competing phases of other formulas, which is within the functional's error, so it is taken as level with them, which narrows the chemical potentials' range or fixes them.", "At a charge of 0 the defect can capture a hole from the valence-band top, which frees 1.56 eV. The atoms then move, by 2.0 amu^½ Å in mass-weighted distance, and give 0.39 eV to phonons, so the emission peaks at 1.18 eV. Of that relaxation, 0.05 eV is the correction for the cell's size, mostly for the ions' polarisation beyond it. The motion and its forces are only those within the cell. By the forces that set off that motion, the phonons' mean energy is 31 meV, and so the Huang–Rhys factor is 12. That makes the band 0.26 eV wide at half its height in the cold, and 0.35 eV at 300 K. The two states' parabolas cross 0.90 eV up, which is the classical barrier to capture without light. Any error in HSE06's gap passes into these energies. Stiff modes rule the phonons' mean energy, so the Huang–Rhys factor is a lower bound. In our tests in GaN, this method's emission peaks were 0.15 to 0.9 eV too low.", "That near the conduction-band bottom, and at so high a charge, (−1/−2) and (−2/−3) may not lie in the gap at all, given the error of the correction for the cell's size.", "The size correction reaches 1.7 eV, so the energy at a charge of −3 is less sure. The level (−2/−3) lies inside r²SCAN's own conduction band, and would leave the gap if it moved with that edge to HSE06's. The charges 0 and −2 are stable by 0.11 eV at most, which is within this method's error, so they may not all be stable. Only the nearest neighbours are listed, so longer bonds may be left out. HSE06 often makes so wide a gap too narrow, by a few tenths of an eV or, in the widest, by over 2 eV, so levels may lie further from one edge or both than is given, and one just inside the true gap may be missed. The edges' error also passes into the formation energies of charged states, and of those with a shallow or localised carrier."], "on_the_method": {"known_error": "Twenty donors' levels were 0.15 eV from measured ones on average, but the seven deeper than 0.1 eV were 0.4 off and the worst 1.4; formation energies were 0.5 eV off for Schottky and Frenkel pairs, nearly all in halides, and a like calculation of neutral oxygen vacancies was 0.8 eV off."}}, "run_times": {"this_property": ["Our DFT code, r²SCAN single point (8 atoms, 60 k-points): 10 s on 4 vCPUs (AMD EPYC).", "Our DFT code, HSE06 single point with band energies (8 atoms, 60 k-points, bands at 3 k-points): 53 s on 16 vCPUs (AMD EPYC).", "Our DFT code, r²SCAN single point with band energies (8 atoms, 128 k-points, bands at 4 k-points): 16 s on 4 vCPUs (AMD EPYC).", "Our DFT code, r²SCAN DFPT Γ-point phonons, permittivity and Born charges with their ground state (8 atoms, 100 k-points, further k-points of its own for the field's response): 38 s on 16 vCPUs (AMD EPYC).", "pydefect, finite-size charge corrections, 24 runs: 2 to 3 s each on 4 vCPUs (AMD EPYC), summing to 50 s.", "Its runs, timed or not, include those on the perfect crystal, and any on an element, but not those behind its hull of competing phases."]}}